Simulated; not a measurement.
{"material": "amorphous Be₀.₉Ti₀.₁O₁.₁ on Ge", "family": "amorphous insulators on silicon, germanium and other cubic channels", "design": {"channel": "Ge", "host": "Be", "guest": "Ti", "share": 0.1, "nitrogen": 0}, "what": "one periodic stack of amorphous Be₀.₉Ti₀.₁O₁.₁ and Ge(001), with two interfaces", "formula": "Be75Ti8Ge88O107", "method": "A stack is periodic, with two abrupt interfaces on Ge(001), and has no native oxide, interlayer, hydrogen or fixed charge. The insulator has just enough extra anions to take the electrons of the faces' cut bonds. The insulator was melted and quenched between the faces by the learned potential PET-MAD, with every mass set to 25 u, under restraints that keep the channel whole, its back bonds free of anions, the anions apart and the film unpolarised. Then r²SCAN relaxed it for up to about eight steps at one k-point, with the channel's inner planes held, and lined up the two sides by the potentials at their atoms. The insulator's edges are medians over 6 cells of the glass alone, which PET-MAD quenched and r²SCAN relaxed. They are from PBE0 with 1/ε∞ of exact exchange, in one snapshot of PET-MAD's zero-point and 300 K vibrations. The channel's edges are HSE06's at r²SCAN's lattice, with the valence edge raised as spin–orbit coupling raises r²SCAN's. The code is our DFT code, but for the channel's lattice and spin–orbit shift and the glass's ε∞, which are VASP's.", "check_against_measurements": {"summary": "This method failed its check, against internal photoemission from one group on 12 channels and photoemission from seven groups on silicon. Between channels, a change in the insulator's conduction edge over the channel's valence edge was 0.68 eV off (root mean square), where 0.5 was allowed and predicting no change gives 0.70. A change of insulator was 0.69 eV off for electrons, against 0.64, and 0.87 for holes, against 0.92. Without silica, both were about twice as far off as predicting no change. Against internal photoemission, the conduction edges of insulators other than silica lay 0.5 eV too low on silicon, on average, and 0.5 eV too high on germanium. Barriers for holes were 0.7 eV too high on average, and Al₂O₃'s and HfO₂'s on silicon 0.9 to 2.3 eV too high. Nine of the alloy channels weren't compared, SiGe among them. The channel's gap, which the barrier for electrons subtracts, is unchecked, as are the density, the permittivity and the bonds.", "properties": {}}, "caveats": ["The potential feels no long-range field, and it sets where the ions near the interface end up, and so the interface's dipole. Melting eight pairs again in r²SCAN moved their mean barriers by up to 0.7 eV, and the standard errors leave that out.", "A stack has a gap if r²SCAN gives it over 0.3 eV at its one k-point. The others are averaged in, and the mean is unsound if they are the majority.", "By our own rule, a cell is partly crystallised if its cations' strongest Bragg peak is over half a perfect crystal's. Glassy ones have 0.15 to 0.4 of it, and some lie between.", "The hybrid's gaps of these glasses can miss those of real films by about 2 eV either way. Silica's is 9.9 eV against a measured 8.9 (Afanas'ev and Stesmans, 2000)."], "this_stack": {"electron_barrier_ev": 2.808, "hole_barrier_ev": 3.253, "r2scan_gap_at_one_k_point_ev": 0.863}, "mean_of_all_stacks": {"electron_barrier_ev": 2.776, "hole_barrier_ev": 3.285, "percent_with_a_gap": 80.0}, "partly_crystallised": false, "strongest_bragg_peak_of_the_cations": 0.188, "mean_atom_of_the_channel_faces": {"bonds_to_insulator_anions": 2.0, "bonds_to_insulator_cations": 0.125, "bonds_along_the_face": 0.0, "share_with_under_four_bonds": 0.0}, "largest_force_left_ev_angstrom": 0.185, "quench_ps": 15.3, "structure_from_learned_potential": {"lattice_angstrom": [[11.361, 0.0, 0.0], [0.0, 11.361, 0.0], [0.0, 0.0, 29.983]], "sites_fractional": [["Ge", 0.0438, 0.0073, 0.476], ["Ge", 0.2466, 0.2289, 0.4694], ["Ge", 0.0325, 0.538, 0.4818], ["Ge", 0.266, 0.7254, 0.4732], ["Ge", 0.5228, 0.995, 0.4626], ["Ge", 0.722, 0.2184, 0.4816], ["Ge", 0.5576, 0.5254, 0.4687], ["Ge", 0.761, 0.7402, 0.4735], ["Ge", 0.1287, 0.3835, 0.4326], ["Ge", 0.3824, 0.1209, 0.422], ["Ge", 0.1482, 0.872, 0.4268], ["Ge", 0.3941, 0.614, 0.4242], ["Ge", 0.6454, 0.3668, 0.4256], ["Ge", 0.8803, 0.1174, 0.4352], ["Ge", 0.6444, 0.8622, 0.4211], ["Ge", 0.8914, 0.6224, 0.4272], ["Ge", 0.9995, 0.253, 0.3847], ["Ge", 0.2548, 0.0008, 0.3768], ["Ge", 0.0074, 0.7546, 0.3805], ["Ge", 0.252, 0.4982, 0.3802], ["Ge", 0.5052, 0.2559, 0.3789], ["Ge", 0.7592, 0.0047, 0.3799], ["Ge", 0.5026, 0.7509, 0.3776], ["Ge", 0.7607, 0.5021, 0.3792], ["Ge", 0.125, 0.125, 0.3315], ["Ge", 0.375, 0.375, 0.3315], ["Ge", 0.125, 0.625, 0.3315], ["Ge", 0.375, 0.875, 0.3315], ["Ge", 0.625, 0.125, 0.3315], ["Ge", 0.875, 0.375, 0.3315], ["Ge", 0.625, 0.625, 0.3315], ["Ge", 0.875, 0.875, 0.3315], ["Ge", 0.0, 0.0, 0.2842], ["Ge", 0.25, 0.25, 0.2842], ["Ge", 0.0, 0.5, 0.2842], ["Ge", 0.25, 0.75, 0.2842], ["Ge", 0.5, 0.0, 0.2842], ["Ge", 0.75, 0.25, 0.2842], ["Ge", 0.5, 0.5, 0.2842], ["Ge", 0.75, 0.75, 0.2842], ["Ge", 0.125, 0.375, 0.2368], ["Ge", 0.375, 0.125, 0.2368], ["Ge", 0.125, 0.875, 0.2368], ["Ge", 0.375, 0.625, 0.2368], ["Ge", 0.625, 0.375, 0.2368], ["Ge", 0.875, 0.125, 0.2368], ["Ge", 0.625, 0.875, 0.2368], ["Ge", 0.875, 0.625, 0.2368], ["Ge", 0.0, 0.25, 0.1895], ["Ge", 0.25, 0.0, 0.1895], ["Ge", 0.0, 0.75, 0.1895], ["Ge", 0.25, 0.5, 0.1895], ["Ge", 0.5, 0.25, 0.1895], ["Ge", 0.75, 0.0, 0.1895], ["Ge", 0.5, 0.75, 0.1895], ["Ge", 0.75, 0.5, 0.1895], ["Ge", 0.125, 0.125, 0.1421], ["Ge", 0.375, 0.375, 0.1421], ["Ge", 0.125, 0.625, 0.1421], ["Ge", 0.375, 0.875, 0.1421], ["Ge", 0.625, 0.125, 0.1421], ["Ge", 0.875, 0.375, 0.1421], ["Ge", 0.625, 0.625, 0.1421], ["Ge", 0.875, 0.875, 0.1421], ["Ge", 0.9988, 0.001, 0.0972], ["Ge", 0.2506, 0.2509, 0.0948], ["Ge", 0.0038, 0.5027, 0.091], ["Ge", 0.2503, 0.7473, 0.0916], ["Ge", 0.5013, 0.9996, 0.094], ["Ge", 0.7476, 0.255, 0.0942], ["Ge", 0.4969, 0.5055, 0.094], ["Ge", 0.7575, 0.7484, 0.0954], ["Ge", 0.1406, 0.382, 0.0447], ["Ge", 0.374, 0.124, 0.0482], ["Ge", 0.1264, 0.8854, 0.0497], ["Ge", 0.3764, 0.6227, 0.041], ["Ge", 0.6302, 0.3902, 0.0477], ["Ge", 0.8794, 0.1298, 0.0515], ["Ge", 0.638, 0.8788, 0.0502], ["Ge", 0.8836, 0.6377, 0.0435], ["Ge", 0.0213, 0.2358, 0.0078], ["Ge", 0.2287, 0.0226, 0.9996], ["Ge", 0.9975, 0.7868, 0.9973], ["Ge", 0.2914, 0.4633, 0.9892], ["Ge", 0.5036, 0.2548, 0.0082], ["Ge", 0.7726, 0.9949, 0.0014], ["Ge", 0.5282, 0.7445, 0.0041], ["Ge", 0.7316, 0.5397, 0.9987], ["O", 0.6232, 0.1994, 0.8973], ["O", 0.7433, 0.832, 0.6275], ["O", 0.1529, 0.3963, 0.8649], ["O", 0.5367, 0.7847, 0.5815], ["Ti", 0.0855, 0.5384, 0.7501], ["Be", 0.7774, 0.9791, 0.6076], ["O", 0.3593, 0.0791, 0.7151], ["Ti", 0.263, 0.8625, 0.6505], ["O", 0.7413, 0.022, 0.9427], ["O", 0.9243, 0.7486, 0.825], ["Be", 0.682, 0.7458, 0.6707], ["O", 0.9137, 0.686, 0.9092], ["Ti", 0.4791, 0.4347, 0.731], ["Be", 0.947, 0.0524, 0.6212], ["Be", 0.8144, 0.8611, 0.7384], ["Be", 0.3856, 0.3871, 0.5331], ["Be", 0.5723, 0.3257, 0.884], ["O", 0.3574, 0.7275, 0.5252], ["Be", 0.9504, 0.2657, 0.7715], ["Be", 0.1849, 0.8526, 0.9253], ["O", 0.2731, 0.2202, 0.9078], ["O", 0.7785, 0.4679, 0.6789], ["Be", 0.587, 0.7172, 0.8393], ["Be", 0.0458, 0.7354, 0.9038], ["O", 0.8039, 0.8805, 0.8761], ["Be", 0.0317, 0.9051, 0.6924], ["Be", 0.5694, 0.0323, 0.5432], ["O", 0.0016, 0.2804, 0.818], ["Be", 0.642, 0.4993, 0.6441], ["Be", 0.9298, 0.7413, 0.6996], ["Be", 0.6361, 0.5519, 0.8685], ["O", 0.5621, 0.9686, 0.7535], ["Be", 0.121, 0.9374, 0.8463], ["O", 0.0097, 0.1582, 0.5972], ["O", 0.628, 0.3854, 0.7488], ["O", 0.626, 0.6426, 0.9772], ["Be", 0.8779, 0.8882, 0.8262], ["O", 0.6475, 0.0304, 0.8356], ["Be", 0.9701, 0.3635, 0.9272], ["O", 0.9654, 0.6081, 0.7072], ["O", 0.5603, 0.0397, 0.663], ["O", 0.1618, 0.0903, 0.7656], ["Be", 0.5868, 0.0909, 0.6145], ["O", 0.6628, 0.4538, 0.5933], ["Be", 0.9354, 0.8517, 0.5475], ["O", 0.2208, 0.0707, 0.568], ["Be", 0.1408, 0.4946, 0.9016], ["Be", 0.6639, 0.3336, 0.795], ["Ti", 0.3469, 0.1802, 0.5761], ["O", 0.7907, 0.3557, 0.809], ["O", 0.448, 0.3531, 0.5844], ["O", 0.8105, 0.0958, 0.6351], ["Be", 0.8416, 0.4501, 0.6303], ["Be", 0.1365, 0.1697, 0.5871], ["O", 0.1199, 0.4702, 0.689], ["O", 0.0105, 0.9471, 0.8104], ["O", 0.4824, 0.1005, 0.5746], ["Be", 0.6806, 0.3639, 0.7007], ["Be", 0.3626, 0.6027, 0.5495], ["Be", 0.325, 0.2161, 0.7031], ["Be", 0.8785, 0.3492, 0.6983], ["O", 0.6546, 0.4331, 0.8895], ["Be", 0.6548, 0.1332, 0.9383], ["O", 0.8073, 0.5011, 0.9492], ["Be", 0.819, 0.5917, 0.7165], ["O", 0.6593, 0.9906, 0.5805], ["O", 0.3687, 0.3188, 0.733], ["Be", 0.2735, 0.3059, 0.6436], ["O", 0.5634, 0.3928, 0.6704], ["O", 0.162, 0.857, 0.6012], ["O", 0.3996, 0.2137, 0.6467], ["O", 0.088, 0.8649, 0.8884], ["Be", 0.8851, 0.8175, 0.6182], ["O", 0.9424, 0.2716, 0.9616], ["Be", 0.0823, 0.3974, 0.8201], ["O", 0.5681, 0.2641, 0.8217], ["O", 0.4168, 0.4406, 0.7959], ["O", 0.7875, 0.5672, 0.766], ["Be", 0.8274, 0.9226, 0.9242], ["O", 0.1415, 0.6486, 0.4926], ["O", 0.4386, 0.3544, 0.881], ["O", 0.5694, 0.8289, 0.8719], ["Be", 0.0328, 0.5607, 0.6608], ["O", 0.98, 0.3001, 0.6682], ["Be", 0.5434, 0.8155, 0.7529], ["O", 0.8304, 0.826, 0.513], ["O", 0.6064, 0.1593, 0.9842], ["Be", 0.6719, 0.9188, 0.8633], ["O", 0.8302, 0.3201, 0.6107], ["Be", 0.6404, 0.859, 0.5953], ["O", 0.7817, 0.9023, 0.7877], ["Be", 0.6097, 0.9529, 0.6998], ["O", 0.9303, 0.1346, 0.7549], ["O", 0.4401, 0.5763, 0.7098], ["Be", 0.2295, 0.2853, 0.8644], ["Be", 0.8637, 0.4613, 0.7832], ["O", 0.3, 0.7683, 0.9041], ["Be", 0.2451, 0.6856, 0.8683], ["O", 0.9321, 0.383, 0.744], ["O", 0.0528, 0.9277, 0.5276], ["Ti", 0.2723, 0.7388, 0.7812], ["O", 0.4558, 0.575, 0.5873], ["O", 0.8782, 0.3557, 0.8897], ["Be", 0.7216, 0.6554, 0.7947], ["O", 0.7342, 0.2877, 0.5309], ["Be", 0.4258, 0.0701, 0.6658], ["O", 0.3386, 0.2593, 0.5172], ["O", 0.7259, 0.6494, 0.8503], ["Ti", 0.4347, 0.8571, 0.9064], ["O", 0.883, 0.8872, 0.9726], ["Be", 0.7736, 0.4171, 0.909], ["Be", 0.7518, 0.2214, 0.6399], ["O", 0.4904, 0.9293, 0.5157], ["O", 0.6458, 0.6403, 0.4932], ["O", 0.9842, 0.0275, 0.6739], ["Be", 0.4387, 0.0338, 0.757], ["Ti", 0.2639, 0.5803, 0.6742], ["O", 0.218, 0.2732, 0.5973], ["Be", 0.1494, 0.9529, 0.5648], ["Be", 0.4514, 0.721, 0.701], ["O", 0.3107, 0.4454, 0.6443], ["Be", 0.7127, 0.3252, 0.5801], ["Be", 0.3602, 0.4633, 0.5966], ["Be", 0.0333, 0.0594, 0.779], ["Be", 0.272, 0.0825, 0.8999], ["O", 0.395, 0.9965, 0.884], ["O", 0.9928, 0.5165, 0.8078], ["O", 0.4837, 0.849, 0.9641], ["Be", 0.2963, 0.3598, 0.7792], ["O", 0.4023, 0.7838, 0.7483], ["O", 0.1699, 0.417, 0.7756], ["O", 0.6224, 0.635, 0.6456], ["O", 0.2648, 0.4695, 0.9321], ["Be", 0.8381, 0.7234, 0.8674], ["O", 0.1404, 0.6489, 0.641], ["O", 0.0996, 0.7029, 0.7846], ["O", 0.631, 0.227, 0.6152], ["Be", 0.3526, 0.332, 0.9201], ["O", 0.9451, 0.5309, 0.6207], ["O", 0.03, 0.4849, 0.9337], ["Be", 0.0069, 0.8109, 0.7844], ["Be", 0.2254, 0.0308, 0.7268], ["Be", 0.9523, 0.2643, 0.6201], ["O", 0.2466, 0.8611, 0.8187], ["O", 0.118, 0.126, 0.9881], ["O", 0.2266, 0.6215, 0.7322], ["O", 0.2982, 0.2598, 0.8179], ["O", 0.2966, 0.4866, 0.5478], ["Be", 0.4185, 0.5494, 0.8277], ["O", 0.1321, 0.1342, 0.4878], ["O", 0.9826, 0.8049, 0.6566], ["Be", 0.5345, 0.6695, 0.6094], ["Be", 0.069, 0.7548, 0.6169], ["Be", 0.2549, 0.1251, 0.8052], ["Ti", 0.854, 0.0927, 0.7007], ["O", 0.5066, 0.4505, 0.5162], ["Be", 0.3215, 0.9767, 0.8368], ["Be", 0.5149, 0.2982, 0.632], ["O", 0.1026, 0.754, 0.9561], ["O", 0.4049, 0.3463, 0.9739], ["O", 0.2456, 0.9739, 0.944], ["Be", 0.6082, 0.1529, 0.8496], ["O", 0.7887, 0.7316, 0.7057], ["O", 0.615, 0.0981, 0.4949], ["O", 0.6109, 0.7367, 0.7877], ["O", 0.3738, 0.0495, 0.7989], ["Be", 0.6671, 0.9753, 0.789], ["O", 0.3131, 0.6376, 0.8261], ["O", 0.96, 0.8455, 0.7354], ["O", 0.1768, 0.9179, 0.7003], ["O", 0.9034, 0.9409, 0.5908], ["O", 0.7571, 0.9698, 0.7089], ["Be", 0.9241, 0.5653, 0.9304], ["Be", 0.4334, 0.3173, 0.8303], ["Be", 0.5438, 0.4645, 0.5687], ["O", 0.2034, 0.0548, 0.8527], ["O", 0.3549, 0.7271, 0.6604], ["Be", 0.9579, 0.5941, 0.575], ["Be", 0.4618, 0.8128, 0.5404], ["O", 0.204, 0.2492, 0.6835], ["O", 0.9635, 0.7338, 0.5796], ["O", 0.7684, 0.2495, 0.6939], ["O", 0.9644, 0.521, 0.5321], ["Be", 0.0301, 0.6444, 0.828], ["O", 0.5728, 0.8072, 0.6982], ["Be", 0.8877, 0.3192, 0.8422], ["O", 0.3525, 0.9761, 0.6378], ["O", 0.1187, 0.6356, 0.8741], ["O", 0.5198, 0.601, 0.8529], ["Be", 0.1019, 0.3331, 0.6861]]}, "structure_after_r2scan": {"lattice_angstrom": [[11.361, 0.0, 0.0], [0.0, 11.361, 0.0], [0.0, 0.0, 29.983]], "sites_fractional": [["Ge", 0.0279, 0.0055, 0.475], ["Ge", 0.2316, 0.224, 0.4681], ["Ge", 0.018, 0.5349, 0.4814], ["Ge", 0.2488, 0.722, 0.4713], ["Ge", 0.5087, 0.9935, 0.4617], ["Ge", 0.7043, 0.2161, 0.4818], ["Ge", 0.5429, 0.5215, 0.4691], ["Ge", 0.7431, 0.7384, 0.4724], ["Ge", 0.1196, 0.3821, 0.4329], ["Ge", 0.3717, 0.1199, 0.4217], ["Ge", 0.1372, 0.8727, 0.4268], ["Ge", 0.3836, 0.613, 0.4244], ["Ge", 0.6353, 0.3659, 0.426], ["Ge", 0.8667, 0.1162, 0.4362], ["Ge", 0.6329, 0.8631, 0.4208], ["Ge", 0.8802, 0.6225, 0.4276], ["Ge", 0.9937, 0.2492, 0.3844], ["Ge", 0.2491, 0.9963, 0.376], ["Ge", 0.0017, 0.7504, 0.3799], ["Ge", 0.2468, 0.4943, 0.3796], ["Ge", 0.5003, 0.2523, 0.3783], ["Ge", 0.7536, 0.0017, 0.3792], ["Ge", 0.4968, 0.7469, 0.377], ["Ge", 0.7556, 0.4984, 0.379], ["Ge", 0.125, 0.125, 0.3315], ["Ge", 0.375, 0.375, 0.3315], ["Ge", 0.125, 0.625, 0.3315], ["Ge", 0.375, 0.875, 0.3315], ["Ge", 0.625, 0.125, 0.3315], ["Ge", 0.875, 0.375, 0.3315], ["Ge", 0.625, 0.625, 0.3315], ["Ge", 0.875, 0.875, 0.3315], ["Ge", 0.0, 0.0, 0.2842], ["Ge", 0.25, 0.25, 0.2842], ["Ge", 0.0, 0.5, 0.2842], ["Ge", 0.25, 0.75, 0.2842], ["Ge", 0.5, 0.0, 0.2842], ["Ge", 0.75, 0.25, 0.2842], ["Ge", 0.5, 0.5, 0.2842], ["Ge", 0.75, 0.75, 0.2842], ["Ge", 0.125, 0.375, 0.2368], ["Ge", 0.375, 0.125, 0.2368], ["Ge", 0.125, 0.875, 0.2368], ["Ge", 0.375, 0.625, 0.2368], ["Ge", 0.625, 0.375, 0.2368], ["Ge", 0.875, 0.125, 0.2368], ["Ge", 0.625, 0.875, 0.2368], ["Ge", 0.875, 0.625, 0.2368], ["Ge", 0.0, 0.25, 0.1895], ["Ge", 0.25, 0.0, 0.1895], ["Ge", 0.0, 0.75, 0.1895], ["Ge", 0.25, 0.5, 0.1895], ["Ge", 0.5, 0.25, 0.1895], ["Ge", 0.75, 0.0, 0.1895], ["Ge", 0.5, 0.75, 0.1895], ["Ge", 0.75, 0.5, 0.1895], ["Ge", 0.125, 0.125, 0.1421], ["Ge", 0.375, 0.375, 0.1421], ["Ge", 0.125, 0.625, 0.1421], ["Ge", 0.375, 0.875, 0.1421], ["Ge", 0.625, 0.125, 0.1421], ["Ge", 0.875, 0.375, 0.1421], ["Ge", 0.625, 0.625, 0.1421], ["Ge", 0.875, 0.875, 0.1421], ["Ge", 0.9937, 0.0051, 0.0967], ["Ge", 0.2457, 0.251, 0.0939], ["Ge", 0.9986, 0.5064, 0.0919], ["Ge", 0.2451, 0.7476, 0.0921], ["Ge", 0.4979, 0.0024, 0.0953], ["Ge", 0.7435, 0.2569, 0.0938], ["Ge", 0.491, 0.5083, 0.095], ["Ge", 0.7511, 0.7526, 0.0955], ["Ge", 0.1232, 0.3789, 0.045], ["Ge", 0.3653, 0.1157, 0.0483], ["Ge", 0.1117, 0.878, 0.0497], ["Ge", 0.364, 0.6184, 0.041], ["Ge", 0.6148, 0.3872, 0.0482], ["Ge", 0.8693, 0.1289, 0.0486], ["Ge", 0.6246, 0.8777, 0.0501], ["Ge", 0.8687, 0.6333, 0.0439], ["Ge", 0.0131, 0.2312, 0.0038], ["Ge", 0.2157, 0.013, 0.0008], ["Ge", 0.9756, 0.7823, 0.9982], ["Ge", 0.2705, 0.4568, 0.9899], ["Ge", 0.4856, 0.2537, 0.0088], ["Ge", 0.7572, 0.9912, 0.0016], ["Ge", 0.5097, 0.7449, 0.0051], ["Ge", 0.7098, 0.5393, 0.0009], ["O", 0.5897, 0.1915, 0.8973], ["O", 0.7115, 0.8286, 0.6278], ["O", 0.1169, 0.3879, 0.8655], ["O", 0.5049, 0.7845, 0.5823], ["Ti", 0.0494, 0.532, 0.7496], ["Be", 0.7476, 0.9766, 0.6074], ["O", 0.3239, 0.0746, 0.7151], ["Ti", 0.229, 0.8582, 0.6506], ["O", 0.7193, 0.0187, 0.9434], ["O", 0.8891, 0.7398, 0.8254], ["Be", 0.6477, 0.742, 0.671], ["O", 0.8808, 0.6756, 0.9098], ["Ti", 0.4426, 0.4289, 0.7314], ["Be", 0.9173, 0.0482, 0.6219], ["Be", 0.7795, 0.8549, 0.7386], ["Be", 0.3664, 0.3836, 0.5322], ["Be", 0.5384, 0.3189, 0.8851], ["O", 0.3361, 0.7247, 0.524], ["Be", 0.9129, 0.2592, 0.7718], ["Be", 0.1513, 0.8463, 0.9253], ["O", 0.2404, 0.213, 0.9078], ["O", 0.7415, 0.4632, 0.6793], ["Be", 0.5511, 0.7088, 0.8396], ["Be", 0.0127, 0.7263, 0.9041], ["O", 0.7713, 0.8736, 0.8767], ["Be", 0.9977, 0.8986, 0.6925], ["Be", 0.5429, 0.031, 0.5426], ["O", 0.9634, 0.275, 0.8185], ["Be", 0.6072, 0.4964, 0.6465], ["Be", 0.8943, 0.735, 0.6993], ["Be", 0.6003, 0.5449, 0.8703], ["O", 0.5267, 0.9628, 0.7539], ["Be", 0.0831, 0.9305, 0.847], ["O", 0.98, 0.1542, 0.5981], ["O", 0.5911, 0.3775, 0.7492], ["O", 0.6099, 0.6454, 0.9783], ["Be", 0.8423, 0.8789, 0.8265], ["O", 0.6135, 0.023, 0.8358], ["Be", 0.9503, 0.3503, 0.923], ["O", 0.9294, 0.6016, 0.7068], ["O", 0.5265, 0.0357, 0.663], ["O", 0.125, 0.0822, 0.7657], ["Be", 0.5544, 0.0869, 0.6144], ["O", 0.64, 0.4514, 0.5956], ["Be", 0.9078, 0.8505, 0.5471], ["O", 0.1915, 0.0663, 0.5683], ["Be", 0.1109, 0.4874, 0.9024], ["Be", 0.627, 0.3265, 0.7952], ["Ti", 0.3164, 0.1763, 0.5752], ["O", 0.7523, 0.3517, 0.8104], ["O", 0.4222, 0.352, 0.5846], ["O", 0.7789, 0.0916, 0.6356], ["Be", 0.7941, 0.4491, 0.6265], ["Be", 0.1061, 0.1664, 0.5865], ["O", 0.0828, 0.4629, 0.6882], ["O", 0.9744, 0.9395, 0.8109], ["O", 0.4524, 0.0962, 0.5739], ["Be", 0.6443, 0.3584, 0.7011], ["Be", 0.3392, 0.5999, 0.5478], ["Be", 0.2898, 0.2111, 0.7022], ["Be", 0.8415, 0.3445, 0.6979], ["O", 0.6196, 0.4273, 0.8927], ["Be", 0.6321, 0.1292, 0.938], ["O", 0.7793, 0.49, 0.9516], ["Be", 0.7826, 0.585, 0.7162], ["O", 0.63, 0.9886, 0.5807], ["O", 0.3311, 0.3136, 0.7326], ["Be", 0.2406, 0.3029, 0.6423], ["O", 0.5278, 0.3888, 0.6706], ["O", 0.1282, 0.8533, 0.6016], ["O", 0.3672, 0.2096, 0.646], ["O", 0.0519, 0.8572, 0.889], ["Be", 0.8524, 0.8136, 0.6178], ["O", 0.9575, 0.2404, 0.9512], ["Be", 0.0462, 0.3914, 0.8202], ["O", 0.532, 0.2547, 0.8213], ["O", 0.3813, 0.4327, 0.7965], ["O", 0.7513, 0.5615, 0.7659], ["Be", 0.8018, 0.9172, 0.9239], ["O", 0.1225, 0.6498, 0.4908], ["O", 0.4053, 0.3469, 0.8809], ["O", 0.5367, 0.8213, 0.8717], ["Be", 0.9932, 0.5535, 0.6597], ["O", 0.9446, 0.29, 0.6698], ["Be", 0.5073, 0.8085, 0.7529], ["O", 0.8033, 0.8278, 0.5129], ["O", 0.5929, 0.1649, 0.9841], ["Be", 0.6398, 0.9109, 0.863], ["O", 0.7982, 0.313, 0.6116], ["Be", 0.6093, 0.8577, 0.5959], ["O", 0.7451, 0.8927, 0.7882], ["Be", 0.5743, 0.9482, 0.7], ["O", 0.8938, 0.1277, 0.7558], ["O", 0.4052, 0.5713, 0.711], ["Be", 0.195, 0.277, 0.8646], ["Be", 0.8262, 0.4551, 0.7833], ["O", 0.2667, 0.7629, 0.9038], ["Be", 0.2102, 0.6842, 0.8666], ["O", 0.8925, 0.3756, 0.7445], ["O", 0.0265, 0.926, 0.527], ["Ti", 0.2365, 0.7318, 0.7805], ["O", 0.4294, 0.5722, 0.5867], ["O", 0.843, 0.3473, 0.8912], ["Be", 0.6851, 0.6484, 0.7948], ["O", 0.7106, 0.2859, 0.5314], ["Be", 0.3918, 0.0656, 0.6656], ["O", 0.3195, 0.2552, 0.517], ["O", 0.6901, 0.6411, 0.8506], ["Ti", 0.4031, 0.849, 0.9065], ["O", 0.8622, 0.8834, 0.9726], ["Be", 0.74, 0.4097, 0.9114], ["Be", 0.719, 0.2165, 0.6404], ["O", 0.4698, 0.9267, 0.5143], ["O", 0.6291, 0.6383, 0.4927], ["O", 0.9512, 0.0216, 0.6747], ["Be", 0.4027, 0.027, 0.7571], ["Ti", 0.2253, 0.5751, 0.6727], ["O", 0.1884, 0.2703, 0.5955], ["Be", 0.1204, 0.9485, 0.5648], ["Be", 0.415, 0.7154, 0.7007], ["O", 0.2765, 0.4425, 0.6422], ["Be", 0.6832, 0.3172, 0.5805], ["Be", 0.3319, 0.4603, 0.5952], ["Be", 0.9966, 0.0519, 0.7794], ["Be", 0.235, 0.0755, 0.9003], ["O", 0.3594, 0.9872, 0.8845], ["O", 0.9565, 0.5096, 0.8077], ["O", 0.4523, 0.8433, 0.9646], ["Be", 0.2601, 0.3525, 0.7792], ["O", 0.3653, 0.7793, 0.7476], ["O", 0.1341, 0.4108, 0.7757], ["O", 0.5874, 0.6317, 0.6464], ["O", 0.2356, 0.4604, 0.9331], ["Be", 0.8043, 0.7128, 0.868], ["O", 0.1026, 0.6408, 0.6393], ["O", 0.0642, 0.695, 0.7846], ["O", 0.599, 0.2231, 0.615], ["Be", 0.3203, 0.3238, 0.9204], ["O", 0.9034, 0.5276, 0.6196], ["O", 0.9997, 0.4754, 0.934], ["Be", 0.9716, 0.8026, 0.7844], ["Be", 0.1898, 0.0249, 0.7266], ["Be", 0.9197, 0.2586, 0.6212], ["O", 0.2108, 0.8505, 0.8201], ["O", 0.1451, 0.1496, 0.0013], ["O", 0.1884, 0.616, 0.7309], ["O", 0.2622, 0.2519, 0.8178], ["O", 0.2749, 0.4831, 0.5451], ["Be", 0.3832, 0.5421, 0.8281], ["O", 0.1162, 0.1319, 0.4871], ["O", 0.9485, 0.7989, 0.6567], ["Be", 0.5022, 0.6685, 0.6098], ["Be", 0.0353, 0.7502, 0.6166], ["Be", 0.2188, 0.1169, 0.8051], ["Ti", 0.8203, 0.0875, 0.7009], ["O", 0.4897, 0.447, 0.5167], ["Be", 0.2843, 0.9675, 0.8371], ["Be", 0.4827, 0.2943, 0.6318], ["O", 0.0747, 0.7449, 0.9558], ["O", 0.3807, 0.3393, 0.9742], ["O", 0.2039, 0.9715, 0.9439], ["Be", 0.5723, 0.1449, 0.8497], ["O", 0.7535, 0.7263, 0.7059], ["O", 0.5959, 0.0972, 0.4951], ["O", 0.5727, 0.7275, 0.7878], ["O", 0.3362, 0.0392, 0.7989], ["Be", 0.632, 0.9684, 0.7891], ["O", 0.2784, 0.6305, 0.8252], ["O", 0.9251, 0.8387, 0.7356], ["O", 0.1425, 0.9117, 0.7004], ["O", 0.8737, 0.9378, 0.5911], ["O", 0.7227, 0.9651, 0.7097], ["Be", 0.8934, 0.555, 0.9315], ["Be", 0.3988, 0.3099, 0.8303], ["Be", 0.5205, 0.463, 0.5696], ["O", 0.1673, 0.0466, 0.853], ["O", 0.3182, 0.7203, 0.6602], ["Be", 0.928, 0.5905, 0.5742], ["Be", 0.437, 0.8118, 0.5395], ["O", 0.1703, 0.2442, 0.6817], ["O", 0.9321, 0.7308, 0.5788], ["O", 0.7313, 0.2441, 0.6942], ["O", 0.9479, 0.5177, 0.5316], ["Be", 0.9952, 0.6364, 0.828], ["O", 0.5371, 0.8026, 0.6981], ["Be", 0.8497, 0.3133, 0.8429], ["O", 0.3196, 0.9712, 0.6379], ["O", 0.0857, 0.6289, 0.8738], ["O", 0.4834, 0.5933, 0.8545], ["Be", 0.0669, 0.3257, 0.6857]]}, "definitions": "The barrier for holes is the channel's valence edge less the insulator's, and that for electrons is the insulator's conduction edge less the channel's. By our own rule, the glass's valence edge passes over one filled level for every 20 anions, which in oxides usually puts it 0.2 to 0.7 eV under the highest, and with nitrogen can put it further. Its conduction edge passes over up to as many empty levels that are spread over fewer than ten atoms.", "run_times": ["r²SCAN and HSE06 on the channel's crystal in our DFT code (8 atoms): 44 s on 16 vCPUs (Intel Xeon).", "melt, quench and vibrations of the glass with PET-MAD, 6 runs (143 atoms): 4,485 to 5,767 s each on 4 vCPUs (AMD EPYC).", "r²SCAN relaxation of the glass in our DFT code, 6 runs (143 atoms): 129 to 551 s each on 16 vCPUs (AMD EPYC, Intel Xeon).", "levels of the glass in our DFT code, once with HSE06 and twice with dielectric-dependent PBE0, 6 runs (143 atoms): 207 to 788 s each on 16 vCPUs (AMD EPYC, Intel Xeon).", "melt and quench of the insulator on the channel with PET-MAD, 10 runs (278 atoms): 787 to 2,711 s each on 16 vCPUs (AMD EPYC, Intel Xeon).", "r²SCAN relaxation of the stack in our DFT code, 10 runs (278 atoms): 157 to 443 s each on 16 vCPUs (AMD EPYC, Intel Xeon)."]}